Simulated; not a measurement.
{"material": "ZrCr₂ on ZnO(10-10)", "family": "contacts to zinc oxide and gallium oxide", "design": {"semiconductor": "ZnO", "face": "(10-10)", "contact": "ZrCr2"}, "name": "ZrCr₂ on ZnO(10-10)", "semiconductor": "ZnO", "semiconductor_face": "(10-10)", "contact": "ZrCr2", "contact_structure": "relaxed from COD 1524738", "contact_space_group": "Fd-3m", "spin": "none, so any magnetic order is left out", "terminating_element": null, "segregated_element": null, "method": "Periodic cells of alternating semiconductor and contact, each with two interfaces and its own orientation of the contact, which takes the strain. The learned potential PET-MAD chose each cell's endings and arrangement. Our DFT code then relaxed all but the semiconductor's middle in r²SCAN (PAW, 480 eV). A barrier joins r²SCAN's Fermi level to the bulk's HSE06 band edges through the electrostatic potential in that middle, with spin–orbit coupling in the valence edge. It and the interface energy are means of the cell's two interfaces. The interface energy is against the bulk semiconductor and the strained contact, whose strain energy is the learned potential's, at the chemical potentials given, which are in the middle of any range that is left free, and against the pure element for any added atoms. That with no reservoir has each cell at the potentials that favour it least, of those that the two crystals allow. A relaxation has settled once its forces are under 0.12 eV/Å and the next step promises under 0.03 eV, or once they are under 0.35 eV/Å and two steps have gained under 0.03 eV.", "check_against_measurements": {"summary": "This method failed its comparison with measurements on such contacts. Against published electron barriers of 28 contacts on ZnO and β-Ga₂O₃, it was 0.57 eV off (root mean square), and 0.28 eV too low on average. The difference between two contacts was 0.75 eV off, which is worse than the 0.25 eV of predicting none, as it makes barriers vary with the metal far more than measured ones do. Compounds and interface energies are unchecked. That comparison came before the search was made to favour stoichiometric faces, and a rerun of most of its cases was still worse than predicting none. The calculated gaps of ZnO and β-Ga₂O₃ are only 2.50 and 4.19 eV, against a measured 3.35 (as quoted in Allen's thesis, University of Canterbury, 2008) and 4.88 (as quoted by Mock et al., Physical Review B 96, 245205, 2017), so hole barriers are probably too low. So these values are this method's, and aren't known to be a real contact's.", "properties": {}}, "notes": ["every interface is clean and at 0 K; the search lets the outer 3 to 4 Å of each crystal mix, which for a reactive metal can take up most or all of the contact, as that may be only 11 Å thick", "the search is short and can miss the lowest arrangement, and the barriers have no image lowering or band bending", "the k-mesh is shifted to leave out the zone's centre, so states at a band's very edge aren't sampled; a negative barrier means that the Fermi level lies in the band, and its size is rough", "VASP supplied the band edges' small steps from the k-mesh to the true extrema, and the spin–orbit shift", "in choosing the cells, any more or less O than a stoichiometric face has was priced at whichever end of the semiconductor's range of chemical potentials favours it least"], "caution": "Some of these results are doubtful; see the notes after them.", "electron_barrier_eV": -0.39, "hole_barrier_eV": 2.89, "hse06_band_gap_eV": 2.5, "interface_energy_J_per_m2": -1.65, "interface_energy_with_no_reservoir_J_per_m2": -0.88, "values_are": "means over the cells", "cells_without_a_result": 0, "barrier_standard_error_eV": 0.27, "barrier_standard_error_is": "from the 0.27 eV by which such a contact's cells usually scatter", "chemical_potentials_against_the_elements_eV": {"Zn": -1.64, "O": -1.64, "Zr": 0.0, "Cr": 0.0}, "cells": [{"contact_face": "(100)", "contact_strains_percent": [4.0, -3.3], "area_angstrom2": 50.8, "formula": "Cr32O51Zn48Zr20", "electron_barrier_eV": -0.39, "hole_barrier_eV": 2.89, "interface_energy_J_per_m2": -1.65, "rough_electron_barriers_at_the_semiconductors_upper_and_lower_faces_from_the_field_in_its_middle_eV": [-0.32, -0.46], "k_mesh": [6, 4, 1], "largest_force_eV_per_angstrom": 0.084, "relaxation_settled": true, "thickest_mixed_layer_angstrom": 2.0, "contact_atoms": 52, "contact_atoms_over_3.6_angstrom_from_the_semiconductors": 29, "structure_from_the_learned_potential": {"lattice_angstrom": [[0.0, 5.226, 0.0], [-9.716, 0.0, 0.0], [-4.346, -0.535, 38.657]], "species": ["Cr", "Cr", "Cr", "Cr", "Zr", "Zr", "Cr", "Cr", "Cr", "Cr", "Zr", "O", "O", "O", "Zn", "Zr", "Zn", "Zn", "Zr", "O", "Zn", "O", "Zn", "O", "O", "O", "Zn", "Zn", "O", "Zn", "O", "Zn", "Zn", "O", "O", "Zn", "O", "O", "O", "Zn", "Zn", "Zn", "Zn", "O", "Zn", "O", "Zn", "O", "Zn", "O", "Zn", "O", "Zn", "O", "Zn", "O", "Zn", "O", "Zn", "O", "Zn", "O", "Zn", "O", "Zn", "O", "Zn", "O", "Zn", "O", "Zn", "O", "Zn", "O", "Zn", "O", "Zn", "O", "Zn", "O", "Zn", "O", "Zn", "O", "Zn", "O", "Zn", "O", "Zn", "O", "Zn", "Zn", "O", "O", "Zn", "O", "O", "Zn", "Zn", "O", "Zn", "O", "O", "O", "O", "Zn", "Zn", "Zr", "O", "Zn", "Zn", "Zr", "Zr", "O", "O", "Cr", "Cr", "Cr", "Cr", "Zr", "Zr", "Cr", "Cr", "Cr", "Cr", "Zr", "Zr", "Cr", "Cr", "Cr", "Cr", "Zr", "Zr", "Cr", "Cr", "Cr", "Cr", "Zr", "Zr", "Cr", "Cr", "Cr", "Cr", "Zr", "Zr", "Cr", "Cr", "Cr", "Cr", "Zr", "Zr"], "cartesian_positions_angstrom": [[-3.804, 3.117, -15.882], [-1.184, 3.103, -15.733], [-8.543, 3.106, -15.603], [-6.22, 3.124, -15.593], [-4.884, 0.51, -14.914], [-0.106, 0.477, -14.299], [-2.533, 1.834, -14.34], [-2.516, 4.398, -14.309], [-7.424, 1.748, -13.882], [-7.385, 4.464, -13.844], [-4.838, 3.162, -12.878], [-2.766, 3.089, -12.874], [-9.0, 1.7, -12.568], [-8.962, 4.476, -12.392], [-5.821, 0.59, -12.404], [-0.775, 3.088, -12.36], [-3.269, 0.527, -12.345], [-7.275, 3.097, -11.819], [-8.13, 0.53, -10.852], [-4.765, 3.224, -10.5], [-1.785, 0.082, -10.456], [-1.479, 3.192, -10.379], [-4.784, 0.069, -10.311], [-8.043, 2.556, -10.13], [-0.05, 0.485, -9.502], [-6.683, 0.039, -9.437], [-3.208, 2.606, -9.441], [-6.31, 3.081, -9.301], [-3.265, 0.629, -9.216], [-0.086, 2.528, -9.19], [-3.222, 3.208, -7.554], [-0.019, 5.195, -7.504], [-6.511, 5.224, -7.418], [-0.003, 3.221, -7.438], [-6.446, 3.197, -7.417], [-3.242, 5.181, -7.386], [-8.14, 0.614, -6.572], [-1.599, 0.61, -6.549], [-4.887, 0.602, -6.539], [-4.8, 2.579, -6.522], [-1.654, 2.586, -6.513], [-8.086, 2.59, -6.506], [-4.86, -0.007, -4.634], [-4.851, 3.242, -4.69], [-1.615, 0.001, -4.645], [-1.623, 3.248, -4.686], [-8.102, 0.007, -4.651], [-8.096, 3.253, -4.681], [-6.478, 2.62, -3.74], [-6.478, 0.64, -3.74], [-3.239, 2.62, -3.74], [-3.239, 0.64, -3.74], [0.0, 2.62, -3.74], [0.0, 0.64, -3.74], [-3.239, 0.008, -1.87], [-3.239, 3.253, -1.87], [0.0, 0.008, -1.87], [0.0, 3.253, -1.87], [-6.478, 0.008, -1.87], [-6.478, 3.253, -1.87], [-4.858, 2.62, -0.935], [-4.858, 0.64, -0.935], [-1.619, 2.62, -0.935], [-1.619, 0.64, -0.935], [-8.097, 2.62, -0.935], [-8.097, 0.64, -0.935], [-1.619, 0.008, 0.935], [-1.619, 3.253, 0.935], [-8.097, 0.008, 0.935], [-8.097, 3.253, 0.935], [-4.858, 0.008, 0.935], [-4.858, 3.253, 0.935], [-3.239, 2.62, 1.87], [-3.239, 0.64, 1.87], [0.0, 2.62, 1.87], [0.0, 0.64, 1.87], [-6.478, 2.62, 1.87], [-6.478, 0.64, 1.87], [0.0, 0.008, 3.74], [0.0, 3.253, 3.74], [-6.478, 0.008, 3.74], [-6.478, 3.253, 3.74], [-3.239, 0.008, 3.74], [-3.239, 3.253, 3.74], [-1.613, 2.636, 4.684], [-1.628, 0.648, 4.702], [-8.095, 2.604, 4.615], [-8.096, 0.627, 4.695], [-4.856, 2.599, 4.615], [-4.872, 0.621, 4.707], [-8.17, 5.202, 6.521], [-4.894, 5.177, 6.535], [-8.001, 3.231, 6.479], [-4.823, 3.214, 6.487], [-1.68, 0.042, 6.566], [-1.542, 3.282, 6.601], [-0.032, 0.724, 7.459], [-3.199, 2.616, 7.423], [-6.42, 2.558, 7.403], [-3.329, 0.639, 7.517], [-9.595, 2.697, 7.491], [-6.551, 0.546, 7.631], [-8.733, 3.718, 9.108], [-5.993, 3.212, 9.201], [-3.33, 3.358, 9.234], [-0.312, 0.061, 9.281], [-3.703, 0.112, 9.409], [-6.824, 5.046, 9.567], [-8.467, 0.915, 10.24], [-1.915, 3.807, 10.593], [-1.915, 1.289, 10.707], [-4.639, 2.638, 10.677], [-9.032, 2.769, 10.907], [-6.256, 1.283, 11.26], [-7.22, 3.912, 11.408], [-8.228, 0.196, 12.232], [-5.461, 5.063, 12.261], [-3.378, 5.181, 12.315], [-0.629, 5.112, 12.394], [-6.783, 2.568, 13.079], [-1.997, 2.565, 13.14], [-9.282, 3.893, 14.042], [-4.365, 1.229, 14.06], [-9.244, 1.364, 14.059], [-4.399, 3.756, 14.093], [-6.815, 5.188, 14.873], [-1.976, 5.179, 14.917], [-3.161, 2.563, 15.849], [-8.031, 2.598, 15.782], [-5.612, 2.553, 15.819], [-0.774, 2.576, 15.823], [-4.385, 5.168, 16.739], [-9.257, 5.203, 16.704], [-1.964, 3.884, 17.64], [-6.825, 3.878, 17.559], [-1.967, 1.26, 17.638], [-6.817, 1.273, 17.556], [-4.38, 2.564, 18.502], [-9.263, 2.581, 18.473], [-0.768, 5.188, 19.417], [-5.587, 5.179, 19.349], [-3.188, 5.182, 19.442], [-8.026, 5.19, 19.309], [-1.988, 2.574, 20.354], [-6.798, 2.572, 20.228], [-9.288, 1.264, 21.133], [-4.38, 1.247, 21.232], [-9.286, 3.89, 21.137], [-4.379, 3.88, 21.241], [-2.03, 5.187, 22.157], [-6.776, 5.183, 21.91]]}, "structure_relaxed_in_r2scan": {"lattice_angstrom": [[0.0, 5.226, 0.0], [-9.716, 0.0, 0.0], [-4.392, -0.523, 38.627]], "species": ["Cr", "Cr", "Cr", "Cr", "Zr", "Zr", "Cr", "Cr", "Cr", "Cr", "Zr", "O", "O", "O", "Zn", "Zr", "Zn", "Zn", "Zr", "O", "Zn", "O", "Zn", "O", "O", "O", "Zn", "Zn", "O", "Zn", "O", "Zn", "Zn", "O", "O", "Zn", "O", "O", "O", "Zn", "Zn", "Zn", "Zn", "O", "Zn", "O", "Zn", "O", "Zn", "O", "Zn", "O", "Zn", "O", "Zn", "O", "Zn", "O", "Zn", "O", "Zn", "O", "Zn", "O", "Zn", "O", "Zn", "O", "Zn", "O", "Zn", "O", "Zn", "O", "Zn", "O", "Zn", "O", "Zn", "O", "Zn", "O", "Zn", "O", "Zn", "O", "Zn", "O", "Zn", "O", "Zn", "Zn", "O", "O", "Zn", "O", "O", "Zn", "Zn", "O", "Zn", "O", "O", "O", "O", "Zn", "Zn", "Zr", "O", "Zn", "Zn", "Zr", "Zr", "O", "O", "Cr", "Cr", "Cr", "Cr", "Zr", "Zr", "Cr", "Cr", "Cr", "Cr", "Zr", "Zr", "Cr", "Cr", "Cr", "Cr", "Zr", "Zr", "Cr", "Cr", "Cr", "Cr", "Zr", "Zr", "Cr", "Cr", "Cr", "Cr", "Zr", "Zr", "Cr", "Cr", "Cr", "Cr", "Zr", "Zr"], "cartesian_positions_angstrom": [[-3.74, 3.117, -15.867], [-1.178, 3.104, -15.702], [-8.513, 3.116, -15.616], [-6.179, 3.123, -15.676], [-4.884, 0.514, -14.94], [-0.079, 0.484, -14.293], [-2.516, 1.858, -14.315], [-2.497, 4.377, -14.272], [-7.41, 1.709, -13.931], [-7.375, 4.526, -13.882], [-4.861, 3.17, -12.965], [-2.773, 3.068, -12.819], [-9.017, 1.703, -12.564], [-8.992, 4.498, -12.388], [-5.829, 0.592, -12.402], [-0.775, 3.096, -12.368], [-3.339, 0.534, -12.353], [-7.267, 3.096, -11.872], [-8.176, 0.534, -10.848], [-4.778, 3.222, -10.488], [-1.83, 0.072, -10.442], [-1.481, 3.234, -10.364], [-4.759, 0.041, -10.326], [-8.031, 2.567, -10.166], [-0.069, 0.514, -9.503], [-6.688, 0.045, -9.475], [-3.214, 2.61, -9.46], [-6.315, 3.093, -9.32], [-3.27, 0.652, -9.19], [-0.073, 2.568, -9.21], [-3.224, 3.217, -7.55], [-0.024, 5.206, -7.515], [-6.511, 5.242, -7.461], [0.0, 3.232, -7.439], [-6.449, 3.213, -7.426], [-3.244, 5.186, -7.383], [-8.138, 0.623, -6.579], [-1.595, 0.619, -6.538], [-4.9, 0.61, -6.538], [-4.804, 2.586, -6.532], [-1.655, 2.594, -6.523], [-8.082, 2.598, -6.512], [-4.863, -0.005, -4.648], [-4.851, 3.242, -4.685], [-1.614, 0.001, -4.651], [-1.622, 3.248, -4.682], [-8.101, 0.01, -4.668], [-8.096, 3.256, -4.675], [-6.478, 2.62, -3.74], [-6.478, 0.64, -3.74], [-3.239, 2.62, -3.74], [-3.239, 0.64, -3.74], [0.0, 2.62, -3.74], [0.0, 0.64, -3.74], [-3.239, 0.008, -1.87], [-3.239, 3.253, -1.87], [0.0, 0.008, -1.87], [0.0, 3.253, -1.87], [-6.478, 0.008, -1.87], [-6.478, 3.253, -1.87], [-4.858, 2.62, -0.935], [-4.858, 0.64, -0.935], [-1.619, 2.62, -0.935], [-1.619, 0.64, -0.935], [-8.097, 2.62, -0.935], [-8.097, 0.64, -0.935], [-1.619, 0.008, 0.935], [-1.619, 3.253, 0.935], [-8.097, 0.008, 0.935], [-8.097, 3.253, 0.935], [-4.858, 0.008, 0.935], [-4.858, 3.253, 0.935], [-3.239, 2.62, 1.87], [-3.239, 0.64, 1.87], [0.0, 2.62, 1.87], [0.0, 0.64, 1.87], [-6.478, 2.62, 1.87], [-6.478, 0.64, 1.87], [0.0, 0.008, 3.74], [0.0, 3.253, 3.74], [-6.478, 0.008, 3.74], [-6.478, 3.253, 3.74], [-3.239, 0.008, 3.74], [-3.239, 3.253, 3.74], [-1.61, 2.634, 4.702], [-1.629, 0.644, 4.702], [-8.094, 2.603, 4.633], [-8.093, 0.624, 4.691], [-4.857, 2.595, 4.627], [-4.873, 0.614, 4.708], [-8.147, 5.191, 6.522], [-4.885, 5.159, 6.544], [-7.97, 3.219, 6.489], [-4.81, 3.198, 6.491], [-1.658, 0.032, 6.579], [-1.515, 3.269, 6.608], [-0.002, 0.717, 7.452], [-3.178, 2.596, 7.431], [-6.396, 2.538, 7.445], [-3.322, 0.614, 7.523], [-9.565, 2.689, 7.542], [-6.522, 0.532, 7.663], [-8.678, 3.71, 9.117], [-5.95, 3.222, 9.224], [-3.321, 3.295, 9.234], [-0.326, 0.022, 9.276], [-3.62, 0.069, 9.412], [-6.926, 4.957, 9.557], [-8.505, 0.914, 10.27], [-1.893, 3.807, 10.588], [-1.898, 1.314, 10.688], [-4.608, 2.676, 10.75], [-9.076, 2.735, 11.022], [-6.205, 1.297, 11.168], [-7.304, 3.944, 11.434], [-8.278, 0.224, 12.238], [-5.451, 5.186, 12.26], [-3.395, 5.215, 12.23], [-0.629, 5.149, 12.428], [-6.823, 2.597, 13.069], [-2.03, 2.618, 13.135], [-9.322, 3.909, 14.083], [-4.415, 1.278, 14.009], [-9.264, 1.396, 14.09], [-4.443, 3.777, 14.046], [-6.843, 5.208, 14.873], [-2.027, 5.215, 14.896], [-3.207, 2.586, 15.804], [-8.058, 2.605, 15.786], [-5.648, 2.575, 15.799], [-0.803, 2.608, 15.824], [-4.42, 5.194, 16.71], [-9.28, 5.214, 16.705], [-1.993, 3.909, 17.59], [-6.849, 3.896, 17.556], [-1.994, 1.285, 17.581], [-6.834, 1.287, 17.555], [-4.402, 2.584, 18.471], [-9.282, 2.594, 18.465], [-0.788, 5.203, 19.371], [-5.599, 5.199, 19.341], [-3.196, 5.202, 19.379], [-8.047, 5.202, 19.314], [-2.009, 2.589, 20.296], [-6.811, 2.584, 20.212], [-9.298, 1.263, 21.096], [-4.405, 1.259, 21.188], [-9.3, 3.918, 21.098], [-4.398, 3.903, 21.192], [-2.058, 5.204, 22.096], [-6.775, 5.19, 21.924]]}}], "notes_on_the_results": {"notes": ["in cell 1 one or more of the contact's atoms have at least four O neighbours, as in their oxide, which the mixed layer's thickness can miss; the barrier is that of this reacted interface", "at electron barriers under 0.37 eV the Fermi level is inside r²SCAN's own conduction band, whose electrons may hold the barrier up", "in its cell the two crystals have mixed, so the interface isn't abrupt: the barrier there is that of the mixed layer found, and not of the contact's own crystal and face, and the interface energy includes the heat of that reaction, as far as this thin cell and short search let it go", "the search could add or remove atoms at the chemical potentials given, as if from a reservoir, and the interface energy includes what that gained; had the two crystals been their only source, with pure elements left over, the same cells would give −0.88 J/m², or less if those elements reacted in turn"]}, "run_times": ["structure search with the learned potential PET-MAD (151 atoms): 640 s on 16 vCPUs (Intel Xeon).", "r²SCAN relaxation in our DFT code (151 atoms): 521 s on 16 vCPUs (Intel Xeon).", "r²SCAN single point in our DFT code (151 atoms): 1,899 s on 16 vCPUs (Intel Xeon)."]}